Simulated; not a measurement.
{"formula": "SrAlSbO5", "space_group": "C2/c", "property": "relaxed structure and formation energy", "method": {"name": "r²SCAN", "program": "dft", "known_error": "On oxides and halides in our tests, it missed measured formation enthalpies by 0.07 eV per atom and volumes by 1% on average. Its competing phases and elements may have used one too. Put on one zero, their energies agreed within 0.13 meV per atom in nine of ten, but about one magnetic run in fifty ended in another state."}, "notes": ["A learned potential took the relaxation's first steps, and DFT finished it. No distortion of lower symmetry was looked for, except any that an order of spins or orbitals brings, so the crystal may be unstable against one.", "The values with spin–orbit coupling rest on a further run, with no atom moved. All the others leave it out.", "The hull is built from a list of measured and predicted phases of these elements, in the same method. Most of those were relaxed by a learned potential and then loosely by DFT, which in a few left the potential's cell as it was.", "A label such as O1 counts that element's sites, in the structure's order.", "Our list of phases has no other structure of this formula, so none was compared.", "The gap in r²SCAN is typically 20 to 30% too narrow, by our tests."], "values": {"formation_energy_eV_per_atom": -2.638, "energy_above_hull_meV_per_atom": 1, "cohesive_energy_eV_per_atom": 5.41, "band_gap_eV": 3.66, "gap_is_direct": false, "least_direct_gap_eV": 3.75, "density_g_per_cm3": 5.02, "volume_Å3_per_atom": 13.08, "magnetic_order": "none", "formation_energy_with_spin_orbit_eV_per_atom": -2.633, "band_gap_with_spin_orbit_eV": 3.66, "least_direct_gap_with_spin_orbit_eV": 3.76, "dimensions_of_bonding": 3, "is_polar": false, "nearest_neighbours_Å": {"Al–O": 1.77, "Sb–O": 1.95, "Sr–O": 2.42}, "neighbours": {"Sr": "9 O (7 at 2.42 to 2.71 and 2 at 3.41 Å) and 1 Al at 3.24 Å [2 more O at 3.72 Å]", "Al": "4 O at 1.77 Å [AlO₄ tetrahedron, angles 101 to 113°]", "Sb": "6 O (2 at 1.95, 2 at 1.99 and 2 at 2.00 Å) [SbO₆ octahedron, angles 86 to 94°]", "O1": "2 Sb at 1.95 Å (141° apart) and 1 Sr at 2.42 Å", "O2": "1 Al at 1.77 Å, 1 Sb at 2.00 Å (Al–O–Sb 128°) and 2 Sr at 2.54 and 2.71 Å", "O3": "1 Al at 1.77 Å, 1 Sb at 1.99 Å (Al–O–Sb 144°) and 2 Sr at 2.52 and 3.41 Å"}, "shortest_distances_of_other_pairs_Å": {"Al–Sb": 3.39, "Sr–Sb": 3.49, "Sb–Sb": 3.66, "Al–Al": 4.0}, "lowest_mixture_of_other_formulas": [{"formula": "Sr2Sb2O7", "space_group": "Imma", "share_of_atoms": 0.573, "formation_energy_eV_per_atom": -2.335, "structure_is_from": "the Materials Project"}, {"formula": "SrAl12O19", "space_group": "P6_3/mmc", "share_of_atoms": 0.333, "formation_energy_eV_per_atom": -3.321, "structure_is_from": "the Materials Project"}, {"formula": "SrSb2O6", "space_group": "P-31m", "share_of_atoms": 0.094, "formation_energy_eV_per_atom": -2.081, "structure_is_from": "the Materials Project"}], "energy_above_that_mixture_meV_per_atom": 1}, "structure": {"cell": {"a": 6.85, "b": 9.165, "c": 7.327, "beta": 114.54}, "sites": [["Sr", "4e", 0, 0.3355, 0.25], ["Al", "4e", 0, 0.689, 0.25], ["Sb", "4a", 0, 0, 0], ["O", "4e", 0, 0.0714, 0.25], ["O", "8f", 0.0965, 0.2003, 0.6068], ["O", "8f", 0.1968, 0.4342, 0.9094]], "relaxed_in": "r²SCAN", "before_relaxation": {"source": "a calculated one from the Alexandria database", "space_group": "C2/c", "cell": {"a": 6.953, "b": 9.259, "c": 7.429, "beta": 115.02}, "sites": [["Sr", "4e", 0, 0.3354, 0.25], ["Al", "4e", 0, 0.6894, 0.25], ["Sb", "4a", 0, 0, 0], ["O", "4e", 0, 0.0727, 0.25], ["O", "8f", 0.0963, 0.2011, 0.607], ["O", "8f", 0.1962, 0.4352, 0.9073]]}}, "notes_on_the_results": {"notes": ["The formation energy is relative to fcc Sr (ferromagnetic in r²SCAN, unlike the real metal; the moments lower it by about 8 meV per atom), fcc Al, rhombohedral Sb and O₂ molecules.", "No moments survive from a start with parallel spins.", "The band gap is indirect, from a point near k = (0.42, 0.03, −0.06) to Γ. The least direct gap lies at Γ. Here k is in the reciprocal axes of the conventional cell."]}, "run_times": {"relaxation_and_ground_state": ["The learned potential PET-MAD, first guess at the structure, which DFT may not use (16 atoms): 12 s on 4 vCPUs (AMD EPYC).", "r²SCAN single point, 2 runs (16 atoms): 8 s (30 k-points) and 17 s (45 k-points, spin-polarised) on 4 vCPUs (AMD EPYC).", "r²SCAN single point (16 atoms, 175 k-points): 8 s on 16 vCPUs (AMD EPYC).", "r²SCAN relaxation (16 atoms, 45 k-points, 5 steps): 8 s on 16 vCPUs (AMD EPYC).", "r²SCAN single point with band energies (16 atoms, 48 k-points, bands at 119 k-points): 12 s on 16 vCPUs (AMD EPYC).", "r²SCAN single point with band energies, 2 runs (16 atoms, 48 k-points): 11 s (bands at 17 k-points) and 13 s (bands at 31 k-points) on 4 vCPUs (AMD EPYC).", "r²SCAN+SOC single point with band energies (16 atoms, 30 k-points, bands at 12 k-points): 11 s on 16 vCPUs (AMD EPYC).", "Together these used 14 vCPU-minutes."]}}